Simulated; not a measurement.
{"formula": "Li3LaY2Te6", "space_group": "C2/m", "property": "Bader charges", "method": {"name": "r²SCAN+rVV10, with Bader's analysis of the density", "program": "our DFT code", "known_error": "In our tests on over 100 crystals, our DFT code's and VASP's mean charges of an element differed by 0.01 e in the median, and by about 0.3 e at most, in perchlorates, where our DFT code's match a calculation with all the electrons."}, "notes": ["A Bader charge is not an oxidation state: in a salt it's usually smaller, and in an alloy it also counts how the atoms share the space.", "Our own script averages the atoms' charges, and gives any maximum of the density on a bond between two like atoms of a non-metal or metalloid to those atoms.", "The values leave out spin–orbit coupling.", "The remaining notes are on the crystal's structure and ground state.", "The gap in r²SCAN+rVV10 is typically 20 to 30% too narrow, by our tests.", "With spin–orbit coupling a gap in r²SCAN+rVV10 is usually too narrow, so it needn't be nearer the real one than the gap without."], "values": {"mean_charges_e": {"Li": 0.91, "La": 1.73, "Y": 1.87, "Te": -1.36}, "mean_basin_volumes_Å3": {"Li": 4.3, "La": 22.9, "Y": 16.4, "Te": 47.4}}, "structure": {"cell": {"a": 7.614, "b": 13.191, "c": 7.471, "beta": 109.82}, "sites": [["Li", "2a", 0, 0, 0], ["Li", "4g", 0, 0.3335, 0], ["La", "2d", 0, 0.5, 0.5], ["Y", "4h", 0, 0.1665, 0.5], ["Te", "4i", 0.2415, 0, 0.7595], ["Te", "8j", 0.2418, 0.1725, 0.2425]], "relaxed_in": "r²SCAN+rVV10", "starting_structure": "a calculated one from the Alexandria database"}, "ground_state": {"method": "r²SCAN+rVV10", "program": "our DFT code", "energy_above_hull_meV_per_atom": 14, "magnetic_order": "none"}, "run_times": {"this_property": ["Our DFT code, r²SCAN+rVV10 single point with Bader charges (12 atoms, 5×5×5 k-mesh): 19 s on 16 vCPUs (Intel Xeon)."]}}